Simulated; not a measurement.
{"formula": "Na2NbSe3", "space_group": "P-1", "property": "electric field gradients and quadrupole couplings", "method": {"name": "r²SCAN", "program": "dft", "known_error": "In our tests on 74 crystals, 83 quadrupole couplings of various elements lay typically 10% from the measured ones, and within 25% four times in five, though small ones can be far off."}, "notes": ["The gradients are for atoms at rest. Vzz is the tensor's principal value of largest size. A coupling is the size of eQVzz/h, for the isotope's tabulated quadrupole moment Q (Stone, IAEA, INDC(NDS)-0833, 2021). A site's number counts its element's sites in the structure's order."], "caution": "Some of these results are doubtful; see the notes after them.", "structure": {"cell": {"a": 6.686, "b": 6.697, "c": 7.313, "alpha": 82.32, "beta": 71.21, "gamma": 61.31}, "sites": [["Na", "1a", 0, 0, 0], ["Na", "1f", 0.5, 0, 0.5], ["Na", "2i", 0.129, 0.6991, 0.4994], ["Nb", "2i", 0.3615, 0.3662, 0.0029], ["Se", "2i", 0.0646, 0.3716, 0.7904], ["Se", "2i", 0.302, 0.993, 0.2076], ["Se", "2i", 0.4363, 0.6429, 0.754]], "relaxed_in": "r²SCAN", "starting_structure": "a calculated one from the Alexandria database"}, "values": {"sites": {"Na1": {"Vzz_1e21_V_per_m2": 0.54, "asymmetry": 0.22, "Vzz_axis": "towards a neighbouring Se", "isotope": "23Na", "quadrupole_coupling_size_MHz": 1.35, "highest_NQR_line_MHz": 0.683}, "Na2": {"Vzz_1e21_V_per_m2": -0.95, "asymmetry": 0.39, "Vzz_axis": "towards a neighbouring Se", "isotope": "23Na", "quadrupole_coupling_size_MHz": 2.39, "highest_NQR_line_MHz": 1.23}, "Na3": {"Vzz_1e21_V_per_m2": -0.38, "asymmetry": 0.89, "Vzz_axis": "at 49° to its shortest bond (to Se)", "isotope": "23Na", "quadrupole_coupling_size_MHz": 0.96, "highest_NQR_line_MHz": 0.54}, "Nb": {"Vzz_1e21_V_per_m2": 6.15, "asymmetry": 0.31, "isotope": "93Nb", "quadrupole_coupling_size_MHz": 47.6, "highest_NQR_line_MHz": 7.87}, "Se1": {"Vzz_1e21_V_per_m2": -6.36, "asymmetry": 0.54}, "Se2": {"Vzz_1e21_V_per_m2": -7.5, "asymmetry": 0.5}, "Se3": {"Vzz_1e21_V_per_m2": -2.87, "asymmetry": 0.49}}}, "ground_state": {"method": "r²SCAN", "program": "dft", "energy_above_hull_meV_per_atom": 33, "magnetic_order": "none"}, "notes_on_the_results": {"notes": ["Where the asymmetry is near 1, Vzz's sign and axis say little.", "The remaining notes are on the crystal's structure and ground state.", "At its size, the gap in r²SCAN is typically 20 to 40% too narrow, by our tests, and can be under half the real one."]}, "run_times": {"this_property": ["r²SCAN single point with electric field gradients (12 atoms, 168 k-points): 21 s on 16 vCPUs (Intel Xeon)."]}}